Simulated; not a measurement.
{"material": "P in Cu", "family": "solutes and stacking faults in copper", "design": {"metal": "Cu", "solute": "P"}, "subject": "A solute's effect on the intrinsic stacking fault of an fcc metal", "method": "The DFT code: r²SCAN with PAW at 420 eV and Gaussian smearing of 0.2 eV, extrapolated to none. Periodic stacks of six close-packed layers of four atoms, with and without an intrinsic fault, have their atoms relaxed in a fixed cell, on a mesh of 15×15×5 k-points, or 17×17×6 in Cu. A solute's volume comes from the stress in a cube of 108 atoms, which the learned potential PET-OMat relaxes first. It has 6×6×6 k-points, or 3×3×3 where a solute off centre leaves too little symmetry, which moved three solutes' volumes by 0.3 to 0.8 Å³. Solutes from Ti to Co, Nb to Ru and Ta to Os are given a starting spin. If PET-OMat finds that a rattle lowers any stack with the solute, all four start from its rattled minima. Those stacks, and the ones with spin in Ag or Au, have 11×11×4 k-points, or 13×13×5 in Cu. Those with Fe or Co have 9×9×3, which moved their unrelaxed slopes by under 0.2 mJ/m². They are also relaxed from four random fillings of that atom's d shell, and the lowest state counts.", "check_against_measurements": {"summary": "Six pure metals' faults were compared with the medians of electron microscopy's values (among them Cockayne 1971, Stobbs 1971, Jenkins 1972, Carter 1977, Mills 1989 and Balk 2001), and the ratio between two of them was about 30% off. Five solutes' slopes were 1.6 mJ/m² off for each at.%, against 2.7 for predicting no change: Sn in Ag (Ruff 1967), and in Cu, where ours were all steeper, Al (Carter 1977 and others), Mn (Phil. Mag. A 56, 161, 1987), Zn (Howie 1961) and Ge (J. Phys. Soc. Japan 18 Suppl. II, 118, 1963), the last two being single alloys of 8 to 10 at.% that we set against other studies' pure Cu. A sixth, Mg in Al (Kritzinger 1967), whose measured change is within its own error, was missed by 36. Those slopes took the pure metal as the zero. After tests in thicker stacks the third layer replaced it, and the same five are then 0.95 mJ/m² off, which is no fresh test. Differences between solutes were tested only within Cu, while nothing checks a solute in Au or the added volume.", "properties": {"slope of the stacking-fault energy": {"bar": "missed, with an error of 1.6 mJ/m² on five solutes in Cu and Ag, which is just at the bar and beats the 2.7 of predicting no change, though counting an imprecise measurement in Al would make both about 15, and the slope's zero has since been changed", "least_change_taken_as_resolved": "2.4 mJ/m² per at.%"}}}, "limits": "All is at 0 K. The solute takes the place of a metal atom and lies at random, so it doesn't gather at the fault, and whether it would dissolve or precipitate isn't tested. Each solute has six images of itself two bond lengths away in its layer, with their spins parallel. The third layer is the slope's zero, which leaves out whatever the solute does from afar, as by swelling the lattice. For six solutes in Cu, five of them picked since their third layer lay far from the pure metal's value, stacks of twelve layers gave slopes within 1.0 mJ/m² of these with their own farthest layer as the zero, and within 2.6 with the pure metal as the zero. All four slopes that were checked in Cu were 0.4 to 1.2 mJ/m² too negative, so the sign of a slope smaller than that is unsure. Lower states are sought only in the stacks with Fe or Co, from four other starts, which may miss one. Any other cell with spin starts from one state.", "values": [{"property": "volume that one dissolved atom adds", "value": 1.298, "unit": "Å³"}, {"property": "stacking-fault energy of the pure metal", "value": 51.074, "unit": "mJ/m²"}, {"property": "slope of the stacking-fault energy", "value": -7.388, "unit": "mJ/m² per at.%"}], "report": "Cu is fcc here, with a = 3.577 Å and a bulk modulus of 163 GPa.\nIn the grain, P (in place of one Cu, 12 neighbours at 2.53 Å and the next at 3.60) changes the volume by +1.30 Å³, or +11% of one Cu atom's. The learned potential PET-OMat relaxed that cell, and r²SCAN's forces on it were too small to ask for a further step.\nAt 0 K, the intrinsic stacking fault of pure Cu costs 51.1 mJ/m². With P as a quarter of the first, second or third layer from the fault, it costs -6.7, 21.5 or 53.6. In so thin a stack the solute's images can shift all three alike, so the third is taken as the zero. A random solution has the first two's differences from it on both sides of the fault, so each at.% changes the fault's energy by -7.39 mJ/m².", "cells": [{"cell": "clean grain", "dft_version": "0.2.0", "k_mesh": [6, 6, 6], "energy_eV": -716173.368090774, "stress_GPa": [[-0.0239, 0.0, -0.0], [0.0, -0.0239, -0.0], [-0.0, -0.0, -0.0239]], "total_site_moment_bohr_magnetons": 0.0, "start_made_by": "the ideal lattice", "start_angstrom": {"symbols": ["Cu", "Cu", "Cu", "Cu", "Cu", "Cu", "Cu", "Cu", "Cu", "Cu", "Cu", "Cu", "Cu", "Cu", "Cu", "Cu", "Cu", "Cu", "Cu", "Cu", "Cu", "Cu", "Cu", "Cu", "Cu", "Cu", "Cu", "Cu", "Cu", "Cu", "Cu", "Cu", "Cu", "Cu", "Cu", "Cu", "Cu", "Cu", "Cu", "Cu", "Cu", "Cu", "Cu", "Cu", "Cu", "Cu", "Cu", "Cu", "Cu", "Cu", "Cu", "Cu", "Cu", "Cu", "Cu", "Cu", "Cu", "Cu", "Cu", "Cu", "Cu", "Cu", "Cu", "Cu", "Cu", "Cu", "Cu", "Cu", "Cu", "Cu", "Cu", "Cu", "Cu", "Cu", "Cu", "Cu", "Cu", "Cu", "Cu", "Cu", "Cu", "Cu", "Cu", "Cu", "Cu", "Cu", "Cu", "Cu", "Cu", "Cu", "Cu", "Cu", "Cu", "Cu", "Cu", "Cu", "Cu", "Cu", "Cu", "Cu", "Cu", "Cu", "Cu", "Cu", "Cu", "Cu", "Cu", "Cu"], "cell": [[10.7304, 0.0, 0.0], [0.0, 10.7304, 0.0], [0.0, 0.0, 10.7304]], "positions": [[0.0, 0.0, 0.0], [0.0, 1.7884, 1.7884], [1.7884, 0.0, 1.7884], [1.7884, 1.7884, 0.0], [0.0, 0.0, 3.5768], [0.0, 1.7884, 5.3652], [1.7884, 0.0, 5.3652], [1.7884, 1.7884, 3.5768], [0.0, 0.0, 7.1536], [0.0, 1.7884, 8.942], [1.7884, 0.0, 8.942], [1.7884, 1.7884, 7.1536], [0.0, 3.5768, 0.0], [0.0, 5.3652, 1.7884], [1.7884, 3.5768, 1.7884], [1.7884, 5.3652, 0.0], [0.0, 3.5768, 3.5768], [0.0, 5.3652, 5.3652], [1.7884, 3.5768, 5.3652], [1.7884, 5.3652, 3.5768], [0.0, 3.5768, 7.1536], [0.0, 5.3652, 8.942], [1.7884, 3.5768, 8.942], [1.7884, 5.3652, 7.1536], [0.0, 7.1536, 0.0], [0.0, 8.942, 1.7884], [1.7884, 7.1536, 1.7884], [1.7884, 8.942, 0.0], [0.0, 7.1536, 3.5768], [0.0, 8.942, 5.3652], [1.7884, 7.1536, 5.3652], [1.7884, 8.942, 3.5768], [0.0, 7.1536, 7.1536], [0.0, 8.942, 8.942], [1.7884, 7.1536, 8.942], [1.7884, 8.942, 7.1536], [3.5768, 0.0, 0.0], [3.5768, 1.7884, 1.7884], [5.3652, 0.0, 1.7884], [5.3652, 1.7884, 0.0], [3.5768, 0.0, 3.5768], [3.5768, 1.7884, 5.3652], [5.3652, 0.0, 5.3652], [5.3652, 1.7884, 3.5768], [3.5768, 0.0, 7.1536], [3.5768, 1.7884, 8.942], [5.3652, 0.0, 8.942], [5.3652, 1.7884, 7.1536], [3.5768, 3.5768, 0.0], [3.5768, 5.3652, 1.7884], [5.3652, 3.5768, 1.7884], [5.3652, 5.3652, 0.0], [3.5768, 3.5768, 3.5768], [3.5768, 5.3652, 5.3652], [5.3652, 3.5768, 5.3652], [5.3652, 5.3652, 3.5768], [3.5768, 3.5768, 7.1536], [3.5768, 5.3652, 8.942], [5.3652, 3.5768, 8.942], [5.3652, 5.3652, 7.1536], [3.5768, 7.1536, 0.0], [3.5768, 8.942, 1.7884], [5.3652, 7.1536, 1.7884], [5.3652, 8.942, 0.0], [3.5768, 7.1536, 3.5768], [3.5768, 8.942, 5.3652], [5.3652, 7.1536, 5.3652], [5.3652, 8.942, 3.5768], [3.5768, 7.1536, 7.1536], [3.5768, 8.942, 8.942], [5.3652, 7.1536, 8.942], [5.3652, 8.942, 7.1536], [7.1536, 0.0, 0.0], [7.1536, 1.7884, 1.7884], [8.942, 0.0, 1.7884], [8.942, 1.7884, 0.0], [7.1536, 0.0, 3.5768], [7.1536, 1.7884, 5.3652], [8.942, 0.0, 5.3652], [8.942, 1.7884, 3.5768], [7.1536, 0.0, 7.1536], [7.1536, 1.7884, 8.942], [8.942, 0.0, 8.942], [8.942, 1.7884, 7.1536], [7.1536, 3.5768, 0.0], [7.1536, 5.3652, 1.7884], [8.942, 3.5768, 1.7884], [8.942, 5.3652, 0.0], [7.1536, 3.5768, 3.5768], [7.1536, 5.3652, 5.3652], [8.942, 3.5768, 5.3652], [8.942, 5.3652, 3.5768], [7.1536, 3.5768, 7.1536], [7.1536, 5.3652, 8.942], [8.942, 3.5768, 8.942], [8.942, 5.3652, 7.1536], [7.1536, 7.1536, 0.0], [7.1536, 8.942, 1.7884], [8.942, 7.1536, 1.7884], [8.942, 8.942, 0.0], [7.1536, 7.1536, 3.5768], [7.1536, 8.942, 5.3652], [8.942, 7.1536, 5.3652], [8.942, 8.942, 3.5768], [7.1536, 7.1536, 7.1536], [7.1536, 8.942, 8.942], [8.942, 7.1536, 8.942], [8.942, 8.942, 7.1536]]}, "relaxed_by_dft_angstrom": {"symbols": ["Cu", "Cu", "Cu", "Cu", "Cu", "Cu", "Cu", "Cu", "Cu", "Cu", "Cu", "Cu", "Cu", "Cu", "Cu", "Cu", "Cu", "Cu", "Cu", "Cu", "Cu", "Cu", "Cu", "Cu", "Cu", "Cu", "Cu", "Cu", "Cu", "Cu", "Cu", "Cu", "Cu", "Cu", "Cu", "Cu", "Cu", "Cu", "Cu", "Cu", "Cu", "Cu", "Cu", "Cu", "Cu", "Cu", "Cu", "Cu", "Cu", "Cu", "Cu", "Cu", "Cu", "Cu", "Cu", "Cu", "Cu", "Cu", "Cu", "Cu", "Cu", "Cu", "Cu", "Cu", "Cu", "Cu", "Cu", "Cu", "Cu", "Cu", "Cu", "Cu", "Cu", "Cu", "Cu", "Cu", "Cu", "Cu", "Cu", "Cu", "Cu", "Cu", "Cu", "Cu", "Cu", "Cu", "Cu", "Cu", "Cu", "Cu", "Cu", "Cu", "Cu", "Cu", "Cu", "Cu", "Cu", "Cu", "Cu", "Cu", "Cu", "Cu", "Cu", "Cu", "Cu", "Cu", "Cu", "Cu"], "cell": [[10.7304, 0.0, 0.0], [0.0, 10.7304, 0.0], [0.0, 0.0, 10.7304]], "positions": [[-0.0, -0.0, -0.0], [-0.0, 1.7884, 1.7884], [1.7884, -0.0, 1.7884], [1.7884, 1.7884, -0.0], [-0.0, -0.0, 3.5768], [-0.0, 1.7884, 5.3652], [1.7884, -0.0, 5.3652], [1.7884, 1.7884, 3.5768], [-0.0, -0.0, 7.1536], [-0.0, 1.7884, 8.942], [1.7884, -0.0, 8.942], [1.7884, 1.7884, 7.1536], [-0.0, 3.5768, -0.0], [-0.0, 5.3652, 1.7884], [1.7884, 3.5768, 1.7884], [1.7884, 5.3652, -0.0], [-0.0, 3.5768, 3.5768], [-0.0, 5.3652, 5.3652], [1.7884, 3.5768, 5.3652], [1.7884, 5.3652, 3.5768], [-0.0, 3.5768, 7.1536], [-0.0, 5.3652, 8.942], [1.7884, 3.5768, 8.942], [1.7884, 5.3652, 7.1536], [-0.0, 7.1536, -0.0], [-0.0, 8.942, 1.7884], [1.7884, 7.1536, 1.7884], [1.7884, 8.942, -0.0], [-0.0, 7.1536, 3.5768], [-0.0, 8.942, 5.3652], [1.7884, 7.1536, 5.3652], [1.7884, 8.942, 3.5768], [-0.0, 7.1536, 7.1536], [-0.0, 8.942, 8.942], [1.7884, 7.1536, 8.942], [1.7884, 8.942, 7.1536], [3.5768, -0.0, -0.0], [3.5768, 1.7884, 1.7884], [5.3652, -0.0, 1.7884], [5.3652, 1.7884, -0.0], [3.5768, -0.0, 3.5768], [3.5768, 1.7884, 5.3652], [5.3652, -0.0, 5.3652], [5.3652, 1.7884, 3.5768], [3.5768, -0.0, 7.1536], [3.5768, 1.7884, 8.942], [5.3652, -0.0, 8.942], [5.3652, 1.7884, 7.1536], [3.5768, 3.5768, -0.0], [3.5768, 5.3652, 1.7884], [5.3652, 3.5768, 1.7884], [5.3652, 5.3652, -0.0], [3.5768, 3.5768, 3.5768], [3.5768, 5.3652, 5.3652], [5.3652, 3.5768, 5.3652], [5.3652, 5.3652, 3.5768], [3.5768, 3.5768, 7.1536], [3.5768, 5.3652, 8.942], [5.3652, 3.5768, 8.942], [5.3652, 5.3652, 7.1536], [3.5768, 7.1536, -0.0], [3.5768, 8.942, 1.7884], [5.3652, 7.1536, 1.7884], [5.3652, 8.942, -0.0], [3.5768, 7.1536, 3.5768], [3.5768, 8.942, 5.3652], [5.3652, 7.1536, 5.3652], [5.3652, 8.942, 3.5768], [3.5768, 7.1536, 7.1536], [3.5768, 8.942, 8.942], [5.3652, 7.1536, 8.942], [5.3652, 8.942, 7.1536], [7.1536, -0.0, -0.0], [7.1536, 1.7884, 1.7884], [8.942, -0.0, 1.7884], [8.942, 1.7884, -0.0], [7.1536, -0.0, 3.5768], [7.1536, 1.7884, 5.3652], [8.942, -0.0, 5.3652], [8.942, 1.7884, 3.5768], [7.1536, -0.0, 7.1536], [7.1536, 1.7884, 8.942], [8.942, -0.0, 8.942], [8.942, 1.7884, 7.1536], [7.1536, 3.5768, -0.0], [7.1536, 5.3652, 1.7884], [8.942, 3.5768, 1.7884], [8.942, 5.3652, -0.0], [7.1536, 3.5768, 3.5768], [7.1536, 5.3652, 5.3652], [8.942, 3.5768, 5.3652], [8.942, 5.3652, 3.5768], [7.1536, 3.5768, 7.1536], [7.1536, 5.3652, 8.942], [8.942, 3.5768, 8.942], [8.942, 5.3652, 7.1536], [7.1536, 7.1536, -0.0], [7.1536, 8.942, 1.7884], [8.942, 7.1536, 1.7884], [8.942, 8.942, -0.0], [7.1536, 7.1536, 3.5768], [7.1536, 8.942, 5.3652], [8.942, 7.1536, 5.3652], [8.942, 8.942, 3.5768], [7.1536, 7.1536, 7.1536], [7.1536, 8.942, 8.942], [8.942, 7.1536, 8.942], [8.942, 8.942, 7.1536]]}}, {"cell": "grain with one P", "site": "in place of one Cu, 12 neighbours at 2.53 Å and the next at 3.60", "energy_from_the_grain_eV": 0.0, "k_mesh": [6, 6, 6], "energy_eV": -710301.221364033, "stress_GPa": [[-0.1954, 0.0, -0.0], [0.0, -0.1954, -0.0], [-0.0, -0.0, -0.1954]], "total_site_moment_bohr_magnetons": 0.0, "start_made_by": "relaxation in the learned potential PET-OMat", "start_angstrom": {"symbols": ["P", "Cu", "Cu", "Cu", "Cu", "Cu", "Cu", "Cu", "Cu", "Cu", "Cu", "Cu", "Cu", "Cu", "Cu", "Cu", "Cu", "Cu", "Cu", "Cu", "Cu", "Cu", "Cu", "Cu", "Cu", "Cu", "Cu", "Cu", "Cu", "Cu", "Cu", "Cu", "Cu", "Cu", "Cu", "Cu", "Cu", "Cu", "Cu", "Cu", "Cu", "Cu", "Cu", "Cu", "Cu", "Cu", "Cu", "Cu", "Cu", "Cu", "Cu", "Cu", "Cu", "Cu", "Cu", "Cu", "Cu", "Cu", "Cu", "Cu", "Cu", "Cu", "Cu", "Cu", "Cu", "Cu", "Cu", "Cu", "Cu", "Cu", "Cu", "Cu", "Cu", "Cu", "Cu", "Cu", "Cu", "Cu", "Cu", "Cu", "Cu", "Cu", "Cu", "Cu", "Cu", "Cu", "Cu", "Cu", "Cu", "Cu", "Cu", "Cu", "Cu", "Cu", "Cu", "Cu", "Cu", "Cu", "Cu", "Cu", "Cu", "Cu", "Cu", "Cu", "Cu", "Cu", "Cu", "Cu"], "cell": [[10.7304, 0.0, 0.0], [0.0, 10.7304, 0.0], [0.0, 0.0, 10.7304]], "positions": [[0.001141, 0.002503, 0.005775], [0.001141, 1.788671, 1.791943], [1.78731, 0.002503, 1.791943], [1.78731, 1.788671, 0.005775], [0.001141, 0.002503, 3.610158], [0.001141, 1.798196, 5.370975], [1.796834, 0.002503, 5.370975], [1.789935, 1.791297, 3.582733], [0.001141, 0.002503, 7.131792], [0.001141, 1.788671, 8.950007], [1.78731, 0.002503, 8.950007], [1.789935, 1.791297, 7.159217], [0.001141, 3.606886, 0.005775], [0.001141, 5.367703, 1.801468], [1.789935, 3.579461, 1.794569], [1.796834, 5.367703, 0.005775], [0.001141, 3.576692, 3.579964], [0.001141, 5.367703, 5.370975], [1.790446, 3.580263, 5.370975], [1.790446, 5.367703, 3.583535], [0.001141, 3.576692, 7.161986], [0.001141, 5.367703, 8.940482], [1.789935, 3.579461, 8.947381], [1.790446, 5.367703, 7.158415], [0.001141, 7.12852, 0.005775], [0.001141, 8.946735, 1.791943], [1.789935, 7.155945, 1.794569], [1.78731, 8.946735, 0.005775], [0.001141, 7.158714, 3.579964], [0.001141, 8.93721, 5.370975], [1.790446, 7.155143, 5.370975], [1.789935, 8.944109, 3.582733], [0.001141, 7.158714, 7.161986], [0.001141, 8.946735, 8.950007], [1.789935, 7.155945, 8.947381], [1.789935, 8.944109, 7.159217], [3.605524, 0.002503, 0.005775], [3.578099, 1.791297, 1.794569], [5.366341, 0.002503, 1.801468], [5.366341, 1.798196, 0.005775], [3.57533, 0.002503, 3.579964], [3.578902, 1.791807, 5.370975], [5.366341, 0.002503, 5.370975], [5.366341, 1.791807, 3.583535], [3.57533, 0.002503, 7.161986], [3.578099, 1.791297, 8.947381], [5.366341, 0.002503, 8.940482], [5.366341, 1.791807, 7.158415], [3.57533, 3.576692, 0.005775], [3.578902, 5.367703, 1.795079], [5.366341, 3.580263, 1.795079], [5.366341, 5.367703, 0.005775], [3.579005, 3.580367, 3.583639], [3.578575, 5.367703, 5.370975], [5.366341, 3.579936, 5.370975], [5.366341, 5.367703, 3.583208], [3.579005, 3.580367, 7.158311], [3.578902, 5.367703, 8.946871], [5.366341, 3.580263, 8.946871], [5.366341, 5.367703, 7.158742], [3.57533, 7.158714, 0.005775], [3.578099, 8.944109, 1.794569], [5.366341, 7.155143, 1.795079], [5.366341, 8.93721, 0.005775], [3.579005, 7.155039, 3.583639], [3.578902, 8.943599, 5.370975], [5.366341, 7.15547, 5.370975], [5.366341, 8.943599, 3.583535], [3.579005, 7.155039, 7.158311], [3.578099, 8.944109, 8.947381], [5.366341, 7.155143, 8.946871], [5.366341, 8.943599, 7.158415], [7.127159, 0.002503, 0.005775], [7.154584, 1.791297, 1.794569], [8.945373, 0.002503, 1.791943], [8.945373, 1.788671, 0.005775], [7.157353, 0.002503, 3.579964], [7.153781, 1.791807, 5.370975], [8.935849, 0.002503, 5.370975], [8.942748, 1.791297, 3.582733], [7.157353, 0.002503, 7.161986], [7.154584, 1.791297, 8.947381], [8.945373, 0.002503, 8.950007], [8.942748, 1.791297, 7.159217], [7.157353, 3.576692, 0.005775], [7.153781, 5.367703, 1.795079], [8.942748, 3.579461, 1.794569], [8.935849, 5.367703, 0.005775], [7.153678, 3.580367, 3.583639], [7.154108, 5.367703, 5.370975], [8.942237, 3.580263, 5.370975], [8.942237, 5.367703, 3.583535], [7.153678, 3.580367, 7.158311], [7.153781, 5.367703, 8.946871], [8.942748, 3.579461, 8.947381], [8.942237, 5.367703, 7.158415], [7.157353, 7.158714, 0.005775], [7.154584, 8.944109, 1.794569], [8.942748, 7.155945, 1.794569], [8.945373, 8.946735, 0.005775], [7.153678, 7.155039, 3.583639], [7.153781, 8.943599, 5.370975], [8.942237, 7.155143, 5.370975], [8.942748, 8.944109, 3.582733], [7.153678, 7.155039, 7.158311], [7.154584, 8.944109, 8.947381], [8.942748, 7.155945, 8.947381], [8.942748, 8.944109, 7.159217]]}, "relaxed_by_dft_angstrom": {"symbols": ["P", "Cu", "Cu", "Cu", "Cu", "Cu", "Cu", "Cu", "Cu", "Cu", "Cu", "Cu", "Cu", "Cu", "Cu", "Cu", "Cu", "Cu", "Cu", "Cu", "Cu", "Cu", "Cu", "Cu", "Cu", "Cu", "Cu", "Cu", "Cu", "Cu", "Cu", "Cu", "Cu", "Cu", "Cu", "Cu", "Cu", "Cu", "Cu", "Cu", "Cu", "Cu", "Cu", "Cu", "Cu", "Cu", "Cu", "Cu", "Cu", "Cu", "Cu", "Cu", "Cu", "Cu", "Cu", "Cu", "Cu", "Cu", "Cu", "Cu", "Cu", "Cu", "Cu", "Cu", "Cu", "Cu", "Cu", "Cu", "Cu", "Cu", "Cu", "Cu", "Cu", "Cu", "Cu", "Cu", "Cu", "Cu", "Cu", "Cu", "Cu", "Cu", "Cu", "Cu", "Cu", "Cu", "Cu", "Cu", "Cu", "Cu", "Cu", "Cu", "Cu", "Cu", "Cu", "Cu", "Cu", "Cu", "Cu", "Cu", "Cu", "Cu", "Cu", "Cu", "Cu", "Cu", "Cu", "Cu"], "cell": [[10.7304, 0.0, 0.0], [0.0, 10.7304, 0.0], [0.0, 0.0, 10.7304]], "positions": [[0.001141, 0.002503, 0.005775], [0.001141, 1.788671, 1.791943], [1.78731, 0.002503, 1.791943], [1.78731, 1.788671, 0.005775], [0.001141, 0.002503, 3.610158], [0.001141, 1.798196, 5.370975], [1.796834, 0.002503, 5.370975], [1.789935, 1.791297, 3.582733], [0.001141, 0.002503, 7.131792], [0.001141, 1.788671, 8.950007], [1.78731, 0.002503, 8.950007], [1.789935, 1.791297, 7.159217], [0.001141, 3.606886, 0.005775], [0.001141, 5.367703, 1.801468], [1.789935, 3.579461, 1.794569], [1.796834, 5.367703, 0.005775], [0.001141, 3.576692, 3.579964], [0.001141, 5.367703, 5.370975], [1.790446, 3.580263, 5.370975], [1.790446, 5.367703, 3.583535], [0.001141, 3.576692, 7.161986], [0.001141, 5.367703, 8.940482], [1.789935, 3.579461, 8.947381], [1.790446, 5.367703, 7.158415], [0.001141, 7.12852, 0.005775], [0.001141, 8.946735, 1.791943], [1.789935, 7.155945, 1.794569], [1.78731, 8.946735, 0.005775], [0.001141, 7.158714, 3.579964], [0.001141, 8.93721, 5.370975], [1.790446, 7.155143, 5.370975], [1.789935, 8.944109, 3.582733], [0.001141, 7.158714, 7.161986], [0.001141, 8.946735, 8.950007], [1.789935, 7.155945, 8.947381], [1.789935, 8.944109, 7.159217], [3.605524, 0.002503, 0.005775], [3.578099, 1.791297, 1.794569], [5.366341, 0.002503, 1.801468], [5.366341, 1.798196, 0.005775], [3.57533, 0.002503, 3.579964], [3.578901, 1.791807, 5.370975], [5.366341, 0.002503, 5.370975], [5.366341, 1.791807, 3.583535], [3.57533, 0.002503, 7.161986], [3.578099, 1.791297, 8.947381], [5.366341, 0.002503, 8.940482], [5.366341, 1.791807, 7.158415], [3.57533, 3.576692, 0.005775], [3.578901, 5.367703, 1.795079], [5.366341, 3.580263, 1.795079], [5.366341, 5.367703, 0.005775], [3.579005, 3.580367, 3.583639], [3.578574, 5.367703, 5.370975], [5.366341, 3.579936, 5.370975], [5.366341, 5.367703, 3.583208], [3.579005, 3.580367, 7.158311], [3.578901, 5.367703, 8.946871], [5.366341, 3.580263, 8.946871], [5.366341, 5.367703, 7.158742], [3.57533, 7.158714, 0.005775], [3.578099, 8.944109, 1.794569], [5.366341, 7.155143, 1.795079], [5.366341, 8.93721, 0.005775], [3.579005, 7.155039, 3.583639], [3.578901, 8.943599, 5.370975], [5.366341, 7.15547, 5.370975], [5.366341, 8.943599, 3.583535], [3.579005, 7.155039, 7.158311], [3.578099, 8.944109, 8.947381], [5.366341, 7.155143, 8.946871], [5.366341, 8.943599, 7.158415], [7.127158, 0.002503, 0.005775], [7.154583, 1.791297, 1.794569], [8.945373, 0.002503, 1.791943], [8.945373, 1.788671, 0.005775], [7.157353, 0.002503, 3.579964], [7.153781, 1.791807, 5.370975], [8.935848, 0.002503, 5.370975], [8.942748, 1.791297, 3.582733], [7.157353, 0.002503, 7.161986], [7.154583, 1.791297, 8.947381], [8.945373, 0.002503, 8.950007], [8.942748, 1.791297, 7.159217], [7.157353, 3.576692, 0.005775], [7.153781, 5.367703, 1.795079], [8.942748, 3.579461, 1.794569], [8.935848, 5.367703, 0.005775], [7.153678, 3.580367, 3.583639], [7.154108, 5.367703, 5.370975], [8.942237, 3.580263, 5.370975], [8.942237, 5.367703, 3.583535], [7.153678, 3.580367, 7.158311], [7.153781, 5.367703, 8.946871], [8.942748, 3.579461, 8.947381], [8.942237, 5.367703, 7.158415], [7.157353, 7.158714, 0.005775], [7.154583, 8.944109, 1.794569], [8.942748, 7.155945, 1.794569], [8.945373, 8.946735, 0.005775], [7.153678, 7.155039, 3.583639], [7.153781, 8.943599, 5.370975], [8.942237, 7.155143, 5.370975], [8.942748, 8.944109, 3.582733], [7.153678, 7.155039, 7.158311], [7.154583, 8.944109, 8.947381], [8.942748, 7.155945, 8.947381], [8.942748, 8.944109, 7.159217]]}}, {"cell": "close-packed stack, pure, with no fault", "dft_version": "0.2.0", "k_mesh": [17, 17, 6], "energy_eV": -159149.63501118048, "stress_GPa": [[0.0188, -0.0, 0.0], [-0.0, 0.0188, -0.0], [0.0, -0.0, -0.026]], "total_site_moment_bohr_magnetons": 0.0, "start_made_by": "the ideal lattice", "start_angstrom": {"symbols": ["Cu", "Cu", "Cu", "Cu", "Cu", "Cu", "Cu", "Cu", "Cu", "Cu", "Cu", "Cu", "Cu", "Cu", "Cu", "Cu", "Cu", "Cu", "Cu", "Cu", "Cu", "Cu", "Cu", "Cu"], "cell": [[5.058642, -0.0, 0.0], [2.529321, 4.380912, 0.0], [0.0, -0.0, 12.391091]], "positions": [[0.0, 0.0, 0.0], [1.26466, 2.190456, 0.0], [2.529321, -0.0, 0.0], [3.793981, 2.190456, 0.0], [1.26466, 0.730152, 2.065182], [2.529321, 2.920608, 2.065182], [3.793981, 0.730152, 2.065182], [5.058642, 2.920608, 2.065182], [2.529321, 1.460304, 4.130364], [3.793981, 3.65076, 4.130364], [5.058642, 1.460304, 4.130364], [6.323302, 3.65076, 4.130364], [3.793981, 2.190456, 6.195546], [2.529321, -0.0, 6.195546], [1.26466, 2.190456, 6.195546], [0.0, -0.0, 6.195546], [5.058642, 2.920608, 8.260728], [3.793981, 0.730152, 8.260728], [2.529321, 2.920608, 8.260728], [1.26466, 0.730152, 8.260728], [6.323302, 3.65076, 10.32591], [5.058642, 1.460304, 10.32591], [3.793981, 3.65076, 10.32591], [2.529321, 1.460304, 10.32591]]}, "relaxed_by_dft_angstrom": {"symbols": ["Cu", "Cu", "Cu", "Cu", "Cu", "Cu", "Cu", "Cu", "Cu", "Cu", "Cu", "Cu", "Cu", "Cu", "Cu", "Cu", "Cu", "Cu", "Cu", "Cu", "Cu", "Cu", "Cu", "Cu"], "cell": [[5.058642, 0.0, 0.0], [2.529321, 4.380912, 0.0], [0.0, 0.0, 12.391091]], "positions": [[-0.0, -0.0, 0.0], [1.26466, 2.190456, 0.0], [2.529321, -0.0, 0.0], [3.793981, 2.190456, 0.0], [1.26466, 0.730152, 2.065182], [2.529321, 2.920608, 2.065182], [3.793981, 0.730152, 2.065182], [5.058642, 2.920608, 2.065182], [2.529321, 1.460304, 4.130364], [3.793981, 3.65076, 4.130364], [5.058642, 1.460304, 4.130364], [6.323302, 3.65076, 4.130364], [3.793981, 2.190456, 6.195546], [2.529321, -0.0, 6.195546], [1.26466, 2.190456, 6.195546], [-0.0, -0.0, 6.195546], [5.058642, 2.920608, 8.260728], [3.793981, 0.730152, 8.260728], [2.529321, 2.920608, 8.260728], [1.26466, 0.730152, 8.260728], [6.323302, 3.65076, 10.32591], [5.058642, 1.460304, 10.32591], [3.793981, 3.65076, 10.32591], [2.529321, 1.460304, 10.32591]]}}, {"cell": "close-packed stack, pure, with a fault", "dft_version": "0.2.0", "k_mesh": [17, 17, 6], "energy_eV": -159149.56436518327, "stress_GPa": [[0.0863, -0.001, 0.0045], [-0.001, 0.0851, -0.0026], [0.0045, -0.0026, -0.3107]], "total_site_moment_bohr_magnetons": 0.0, "start_made_by": "the ideal lattice", "start_angstrom": {"symbols": ["Cu", "Cu", "Cu", "Cu", "Cu", "Cu", "Cu", "Cu", "Cu", "Cu", "Cu", "Cu", "Cu", "Cu", "Cu", "Cu", "Cu", "Cu", "Cu", "Cu", "Cu", "Cu", "Cu", "Cu"], "cell": [[5.058642, -0.0, 0.0], [2.529321, 4.380912, 0.0], [-1.26466, 0.730152, 12.391091]], "positions": [[0.0, 0.0, 0.0], [1.26466, 2.190456, 0.0], [2.529321, -0.0, 0.0], [3.793981, 2.190456, 0.0], [1.26466, 0.730152, 2.065182], [2.529321, 2.920608, 2.065182], [3.793981, 0.730152, 2.065182], [5.058642, 2.920608, 2.065182], [2.529321, 1.460304, 4.130364], [3.793981, 3.65076, 4.130364], [5.058642, 1.460304, 4.130364], [6.323302, 3.65076, 4.130364], [3.793981, 2.190456, 6.195546], [5.058642, 4.380912, 6.195546], [1.26466, 2.190456, 6.195546], [2.529321, 4.380912, 6.195546], [5.058642, 2.920608, 8.260728], [3.793981, 0.730152, 8.260728], [2.529321, 2.920608, 8.260728], [1.26466, 0.730152, 8.260728], [1.26466, 3.65076, 10.32591], [0.0, 1.460304, 10.32591], [3.793981, 3.65076, 10.32591], [2.529321, 1.460304, 10.32591]]}, "relaxed_by_dft_angstrom": {"symbols": ["Cu", "Cu", "Cu", "Cu", "Cu", "Cu", "Cu", "Cu", "Cu", "Cu", "Cu", "Cu", "Cu", "Cu", "Cu", "Cu", "Cu", "Cu", "Cu", "Cu", "Cu", "Cu", "Cu", "Cu"], "cell": [[5.058642, 0.0, 0.0], [2.529321, 4.380912, 0.0], [-1.26466, 0.730152, 12.391091]], "positions": [[2.9e-05, -1.7e-05, 0.003569], [1.264689, 2.190439, 0.003569], [2.52935, -1.7e-05, 0.003569], [3.79401, 2.190439, 0.003569], [1.264682, 0.730139, 2.069665], [2.529342, 2.920595, 2.069665], [3.794003, 0.730139, 2.069665], [5.058663, 2.920595, 2.069665], [2.52933, 1.460299, 4.131481], [3.793991, 3.650755, 4.131481], [5.058651, 1.460299, 4.131481], [6.323312, 3.650755, 4.131481], [3.793972, 2.190461, 6.194429], [5.058632, 4.380917, 6.194429], [1.264651, 2.190461, 6.194429], [2.529311, 4.380917, 6.194429], [5.05862, 2.920621, 8.256245], [3.79396, 0.730165, 8.256245], [2.529299, 2.920621, 8.256245], [1.264639, 0.730165, 8.256245], [1.264631, 3.650777, 10.322341], [-2.9e-05, 1.460321, 10.322341], [3.793952, 3.650777, 10.322341], [2.529292, 1.460321, 10.322341]]}}, {"cell": "close-packed stack, one P, with no fault", "k_mesh": [17, 17, 6], "energy_eV": -153277.4385410081, "stress_GPa": [[0.0136, -0.0, -0.0], [-0.0, 0.0136, 0.0], [-0.0, 0.0, 0.049]], "total_site_moment_bohr_magnetons": 0.0, "start_made_by": "the ideal lattice", "start_angstrom": {"symbols": ["P", "Cu", "Cu", "Cu", "Cu", "Cu", "Cu", "Cu", "Cu", "Cu", "Cu", "Cu", "Cu", "Cu", "Cu", "Cu", "Cu", "Cu", "Cu", "Cu", "Cu", "Cu", "Cu", "Cu"], "cell": [[5.065713, 0.0, -0.0], [2.532856, 4.387036, -0.0], [0.0, 0.0, 12.408412]], "positions": [[0.0, 0.0, 0.0], [1.266428, 2.193518, -0.0], [2.532856, 0.0, -0.0], [3.799285, 2.193518, -0.0], [1.266428, 0.731173, 2.068069], [2.532856, 2.924691, 2.068069], [3.799285, 0.731173, 2.068069], [5.065713, 2.924691, 2.068069], [2.532856, 1.462345, 4.136137], [3.799285, 3.655863, 4.136137], [5.065713, 1.462345, 4.136137], [6.332141, 3.655863, 4.136137], [3.799285, 2.193518, 6.204206], [2.532856, 0.0, 6.204206], [1.266428, 2.193518, 6.204206], [0.0, 0.0, 6.204206], [5.065713, 2.924691, 8.272275], [3.799285, 0.731173, 8.272275], [2.532856, 2.924691, 8.272275], [1.266428, 0.731173, 8.272275], [6.332141, 3.655863, 10.340343], [5.065713, 1.462345, 10.340343], [3.799285, 3.655863, 10.340343], [2.532856, 1.462345, 10.340343]]}, "relaxed_by_dft_angstrom": {"symbols": ["P", "Cu", "Cu", "Cu", "Cu", "Cu", "Cu", "Cu", "Cu", "Cu", "Cu", "Cu", "Cu", "Cu", "Cu", "Cu", "Cu", "Cu", "Cu", "Cu", "Cu", "Cu", "Cu", "Cu"], "cell": [[5.065713, 0.0, 0.0], [2.532856, 4.387036, 0.0], [0.0, 0.0, 12.408412]], "positions": [[0.0, 0.0, 0.0], [1.266428, 2.193518, -0.0], [2.532857, 0.0, -0.0], [3.799285, 2.193518, -0.0], [1.265674, 0.730737, 2.06632], [2.532856, 2.925561, 2.06632], [3.800039, 0.730737, 2.06632], [5.065713, 2.924691, 2.118107], [2.532856, 1.462345, 4.125341], [3.795376, 3.65812, 4.144972], [5.065713, 1.457833, 4.144972], [6.336049, 3.65812, 4.144972], [3.799285, 2.193518, 6.204206], [2.532857, 0.0, 6.204206], [1.266428, 2.193518, 6.204206], [0.0, 0.0, 6.204206], [5.065713, 2.924691, 8.283071], [3.803193, 0.728916, 8.26344], [2.532856, 2.929203, 8.26344], [1.26252, 0.728916, 8.26344], [6.332895, 3.656299, 10.342092], [5.065713, 1.461475, 10.342092], [3.798531, 3.656299, 10.342092], [2.532856, 1.462345, 10.290305]]}}, {"cell": "close-packed stack, one P in layer 1 from a fault", "k_mesh": [17, 17, 6], "energy_eV": -153277.44777668407, "stress_GPa": [[0.0861, -0.0019, -0.0334], [-0.0019, 0.0839, 0.0193], [-0.0334, 0.0193, 0.0966]], "total_site_moment_bohr_magnetons": 0.0, "start_made_by": "the ideal lattice", "start_angstrom": {"symbols": ["P", "Cu", "Cu", "Cu", "Cu", "Cu", "Cu", "Cu", "Cu", "Cu", "Cu", "Cu", "Cu", "Cu", "Cu", "Cu", "Cu", "Cu", "Cu", "Cu", "Cu", "Cu", "Cu", "Cu"], "cell": [[5.065713, 0.0, -0.0], [2.532856, 4.387036, -0.0], [-1.266428, 0.731173, 12.408412]], "positions": [[0.0, 0.0, 0.0], [1.266428, 2.193518, -0.0], [2.532856, 0.0, -0.0], [3.799285, 2.193518, -0.0], [1.266428, 0.731173, 2.068069], [2.532856, 2.924691, 2.068069], [3.799285, 0.731173, 2.068069], [5.065713, 2.924691, 2.068069], [2.532856, 1.462345, 4.136137], [3.799285, 3.655863, 4.136137], [5.065713, 1.462345, 4.136137], [6.332141, 3.655863, 4.136137], [3.799285, 2.193518, 6.204206], [5.065713, 4.387036, 6.204206], [1.266428, 2.193518, 6.204206], [2.532856, 4.387036, 6.204206], [5.065713, 2.924691, 8.272275], [3.799285, 0.731173, 8.272275], [2.532856, 2.924691, 8.272275], [1.266428, 0.731173, 8.272275], [1.266428, 3.655863, 10.340343], [-0.0, 1.462345, 10.340343], [3.799285, 3.655863, 10.340343], [2.532856, 1.462345, 10.340343]]}, "relaxed_by_dft_angstrom": {"symbols": ["P", "Cu", "Cu", "Cu", "Cu", "Cu", "Cu", "Cu", "Cu", "Cu", "Cu", "Cu", "Cu", "Cu", "Cu", "Cu", "Cu", "Cu", "Cu", "Cu", "Cu", "Cu", "Cu", "Cu"], "cell": [[5.065713, 0.0, 0.0], [2.532856, 4.387036, 0.0], [-1.266428, 0.731173, 12.408412]], "positions": [[0.000153, -8.8e-05, -0.006015], [1.25973, 2.197385, 0.002419], [2.532015, -0.007014, 0.002501], [3.804938, 2.197754, 0.002501], [1.263955, 0.730508, 2.069063], [2.532195, 2.927165, 2.069063], [3.800878, 0.730253, 2.069113], [5.065404, 2.924869, 2.110905], [2.532813, 1.462371, 4.122127], [3.795405, 3.658103, 4.144152], [5.065391, 1.457846, 4.145872], [6.335876, 3.658392, 4.145872], [3.79741, 2.192953, 6.201777], [5.065264, 4.388942, 6.201777], [1.268219, 2.192484, 6.199395], [2.533561, 4.386629, 6.214365], [5.067887, 2.923435, 8.265268], [3.79881, 0.731447, 8.268246], [2.530866, 2.921891, 8.269193], [1.267858, 0.734296, 8.269193], [1.267015, 3.656404, 10.337657], [-0.000175, 1.461567, 10.337657], [3.799631, 3.655663, 10.301189], [2.534881, 1.461177, 10.340831]]}}, {"cell": "close-packed stack, one P in layer 2 from a fault", "k_mesh": [17, 17, 6], "energy_eV": -153277.40871199843, "stress_GPa": [[0.1116, 0.0222, -0.021], [0.0222, 0.1373, 0.0121], [-0.021, 0.0121, -0.096]], "total_site_moment_bohr_magnetons": 0.0, "start_made_by": "the ideal lattice", "start_angstrom": {"symbols": ["Cu", "Cu", "Cu", "Cu", "P", "Cu", "Cu", "Cu", "Cu", "Cu", "Cu", "Cu", "Cu", "Cu", "Cu", "Cu", "Cu", "Cu", "Cu", "Cu", "Cu", "Cu", "Cu", "Cu"], "cell": [[5.065713, 0.0, -0.0], [2.532856, 4.387036, -0.0], [-1.266428, 0.731173, 12.408412]], "positions": [[0.0, 0.0, 0.0], [1.266428, 2.193518, -0.0], [2.532856, 0.0, -0.0], [3.799285, 2.193518, -0.0], [1.266428, 0.731173, 2.068069], [2.532856, 2.924691, 2.068069], [3.799285, 0.731173, 2.068069], [5.065713, 2.924691, 2.068069], [2.532856, 1.462345, 4.136137], [3.799285, 3.655863, 4.136137], [5.065713, 1.462345, 4.136137], [6.332141, 3.655863, 4.136137], [3.799285, 2.193518, 6.204206], [5.065713, 4.387036, 6.204206], [1.266428, 2.193518, 6.204206], [2.532856, 4.387036, 6.204206], [5.065713, 2.924691, 8.272275], [3.799285, 0.731173, 8.272275], [2.532856, 2.924691, 8.272275], [1.266428, 0.731173, 8.272275], [1.266428, 3.655863, 10.340343], [-0.0, 1.462345, 10.340343], [3.799285, 3.655863, 10.340343], [2.532856, 1.462345, 10.340343]]}, "relaxed_by_dft_angstrom": {"symbols": ["Cu", "Cu", "Cu", "Cu", "P", "Cu", "Cu", "Cu", "Cu", "Cu", "Cu", "Cu", "Cu", "Cu", "Cu", "Cu", "Cu", "Cu", "Cu", "Cu", "Cu", "Cu", "Cu", "Cu"], "cell": [[5.065713, 0.0, 0.0], [2.532856, 4.387036, 0.0], [-1.266428, 0.731173, 12.408412]], "positions": [[-0.000599, 0.000567, 0.004998], [1.265637, 2.193753, 0.004998], [2.532011, 0.000488, 0.004184], [3.798603, 2.193911, -0.04551], [1.26626, 0.73127, 2.063957], [2.532472, 2.924913, 2.071106], [3.798938, 0.730915, 2.071473], [5.065762, 2.925119, 2.071473], [2.533152, 1.461213, 4.134107], [3.800413, 3.656174, 4.134107], [5.067741, 1.461174, 4.134368], [6.333316, 3.655185, 4.187463], [3.799219, 2.193556, 6.191961], [5.061014, 4.389749, 6.210761], [1.266872, 2.187589, 6.213308], [2.538213, 4.389616, 6.213308], [5.06439, 2.924226, 8.26539], [3.799026, 0.732551, 8.26539], [2.533838, 2.924124, 8.267625], [1.266162, 0.731326, 8.279225], [1.262769, 3.657976, 10.332604], [-0.001351, 1.463126, 10.339728], [3.802332, 3.656548, 10.334046], [2.533788, 1.459364, 10.334046]]}}, {"cell": "close-packed stack, one P in layer 3 from a fault", "k_mesh": [17, 17, 6], "energy_eV": -153277.36419270016, "stress_GPa": [[0.0709, 0.0029, -0.0248], [0.0029, 0.0742, 0.0143], [-0.0248, 0.0143, -0.2064]], "total_site_moment_bohr_magnetons": 0.0, "start_made_by": "the ideal lattice", "start_angstrom": {"symbols": ["Cu", "Cu", "Cu", "Cu", "Cu", "Cu", "Cu", "Cu", "P", "Cu", "Cu", "Cu", "Cu", "Cu", "Cu", "Cu", "Cu", "Cu", "Cu", "Cu", "Cu", "Cu", "Cu", "Cu"], "cell": [[5.065713, 0.0, -0.0], [2.532856, 4.387036, -0.0], [-1.266428, 0.731173, 12.408412]], "positions": [[0.0, 0.0, 0.0], [1.266428, 2.193518, -0.0], [2.532856, 0.0, -0.0], [3.799285, 2.193518, -0.0], [1.266428, 0.731173, 2.068069], [2.532856, 2.924691, 2.068069], [3.799285, 0.731173, 2.068069], [5.065713, 2.924691, 2.068069], [2.532856, 1.462345, 4.136137], [3.799285, 3.655863, 4.136137], [5.065713, 1.462345, 4.136137], [6.332141, 3.655863, 4.136137], [3.799285, 2.193518, 6.204206], [5.065713, 4.387036, 6.204206], [1.266428, 2.193518, 6.204206], [2.532856, 4.387036, 6.204206], [5.065713, 2.924691, 8.272275], [3.799285, 0.731173, 8.272275], [2.532856, 2.924691, 8.272275], [1.266428, 0.731173, 8.272275], [1.266428, 3.655863, 10.340343], [-0.0, 1.462345, 10.340343], [3.799285, 3.655863, 10.340343], [2.532856, 1.462345, 10.340343]]}, "relaxed_by_dft_angstrom": {"symbols": ["Cu", "Cu", "Cu", "Cu", "Cu", "Cu", "Cu", "Cu", "P", "Cu", "Cu", "Cu", "Cu", "Cu", "Cu", "Cu", "Cu", "Cu", "Cu", "Cu", "Cu", "Cu", "Cu", "Cu"], "cell": [[5.065713, 0.0, 0.0], [2.532856, 4.387036, 0.0], [-1.266428, 0.731173, 12.408412]], "positions": [[0.000921, -0.000532, 0.012515], [1.270676, 2.191065, -0.005734], [2.531404, 0.004846, -0.004364], [3.794361, 2.192352, -0.004364], [1.266533, 0.731942, 2.074342], [2.532242, 2.924215, 2.074342], [3.798332, 0.731722, 2.074184], [5.065645, 2.92473, 2.023275], [2.533311, 1.462083, 4.135379], [3.799787, 3.655573, 4.137108], [5.066543, 1.462021, 4.137589], [6.332837, 3.655307, 4.137589], [3.798726, 2.192826, 6.200175], [5.066032, 4.387866, 6.200175], [1.267432, 2.192938, 6.202713], [2.533458, 4.386689, 6.253234], [5.064801, 2.925217, 8.257063], [3.794261, 0.734073, 8.273801], [2.533417, 2.919195, 8.278335], [1.271468, 0.733435, 8.278335], [1.265196, 3.65821, 10.332128], [-0.002648, 1.462239, 10.332128], [3.80001, 3.655445, 10.337992], [2.535232, 1.460974, 10.346178]]}}], "run_times": ["r²SCAN equation of state in the DFT code (1 atoms): 16 s on 16 vCPUs (Intel Xeon).", "vibrations with the learned potential PET-OMat (108 atoms): 66 s on 16 vCPUs (Intel Xeon).", "search for sites, and vibrations, with the learned potential PET-OMat (108 atoms): 131 s on 16 vCPUs (Intel Xeon).", "r²SCAN relaxation, 4 runs (24 to 108 atoms): 39 to 276 s each on 16 vCPUs (AMD EPYC, Intel Xeon).", "r²SCAN relaxation, 4 runs (24 atoms): 69 to 1,193 s each on 60 vCPUs (AMD EPYC, Intel Xeon).", "search for states of lower symmetry with the learned potential PET-OMat (24 atoms): 16 s on 16 vCPUs (Intel Xeon)."]}